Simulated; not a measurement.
{"film": "amorphous InGaZnO₄", "defect": "one added H", "method": "Plane-wave PAW DFT in VASP 6.6.1, with the potentials In_d, Ga_d_GW, Zn, O and H, at 450 eV, in a periodic amorphous cell of about 72 metal atoms, made self-consistent at the one k-point (¼, ¼, ¼). Each run begins with a rough one in PBEsol, which in a charged cell gives a BRMIX warning, as it starts from neutral atoms. Every run is a single point at a structure that r²SCAN relaxed in our DFT code, in a cell that a learned potential had quenched. A defect's structure is a minimum from a search about one site. It needn't be the lowest there, nor its charge the stable one. The cell has one defect for about 100 O, and a uniform background cancels any charge. Its O are matched to the perfect film's by the least movement, which also names any vacant site, and a distance from the defect is from the nearest of that site and its H. r²SCAN and LAK are meta-GGAs, and HSE06 is a screened hybrid. A shift is a core electron's binding energy, as XPS sees it, less its element's mean in the perfect cell. An initial-state shift has no hole, and is that of the depth of r²SCAN's 1s level, for the metals too. A shift with the hole comes from the cost in total energy of taking an electron from one atom's O 1s, In 3d, Ga 2p or Zn 2p shell and out of the cell, while the valence electrons relax, without spin, and the atoms and the other core electrons are held. That cost less the 1s level's depth is set against its mean over eight O, or two atoms of that metal, drawn at random from the perfect cell, and the difference is added to the initial-state shift. A defect's cell is aligned with the perfect one on the levels of the half of the atoms that lie furthest from the defect. The atoms described are any hydroxyl's O, the nearest metal to any H on metal and, where electrons are trapped, the nearby metal or pair of metals whose spheres gain most s electrons in r²SCAN. Beside an H, those must also match the metals that hold the electrons in our DFT code. If that leaves no O or no metal, the most changed one is added, which is that within 4 Å whose 1s level the defect moves most, up or down. In, Ga and Zn count as bonded to O within 2.65, 2.35 and 2.5 Å, and to H within 2.45, 2.2 and 2.25, and H to O within 1.3.", "film's_making": "The film is modelled by 8 cubic, periodic and stoichiometric cells of 168 atoms, with no surface and no hydrogen of their own. A learned potential cooled each from a melt, at 10 K/ps from 1,900 to 700 K, at no pressure. r²SCAN relaxed the cells to zero pressure, though a cube keeps a shear stress of about 1 GPa, and aged them: it put a vacancy (neutral, and +2) or a proton at each O, or a hydride beside each metal atom, relaxed, undid that and relaxed again, and kept any form that was over 0.04 eV lower with no O–O or metal–metal bond. A wider search can still find lower ones. A sputtered or ALD film isn't made so, and its structure may differ.", "known_errors": "An initial-state shift can have the wrong sign beside a defect: in our first 450 or so defects, r²SCAN's hole added 0.4 to 1.0 eV at a hydroxyl, and took 0.3 to 1.0 eV from a metal with trapped electrons, 0.2 ± 0.1 from a hydride's metal and 0.1 ± 0.2 from an O beside a vacancy. Beside a charged defect that was alone, with no free carriers, the shifts would be roughly 0.2 eV higher for each positive charge and lower for each negative one, which can be 100% of them, and that isn't added. The few drawn atoms leave the zero of the shifts with a hole unsure by about 0.04 eV, or 8% of a shift of 0.5 eV. In five defects' cells, a cutoff of 600 eV or four k-points moved r²SCAN's shifts by at most 0.01 eV, or 2% of their mean size. Between gases, such shifts were within about 5% of those of PySCF with all electrons, though each metal had only two or three gases. No larger cell was tried, and no second code has repeated a film.", "lab_check": "Against hydroxyls' measured O 1s shifts in eight crystalline hydroxides and oxyhydroxides, r²SCAN's were 14% (0.16 eV) off on average, mostly too small, which passes our bar of 25%. LAK's and HSE06's were 12% off. In amorphous InGaZnO₄, ZnGa₂O₄ and ZnAl₂O₄, seven separations of O 1s from a metal's line, less the same in that metal's own oxide, were 92% (0.23 eV) off in r²SCAN, which misses that bar, though the sources themselves scatter by 0.1 to 0.3 eV. The shifts of metal–metal bonds in GaSe and InSe had the right sign and were 33% too small, but are too few for a test. No shift at a vacancy or a hydride was checked.", "series": "XPS shifts: added H atoms in amorphous InGaZnO₄", "cell": {"name": "cell 8, site 126", "atoms_with_no_defect": "In24 Ga24 Zn24 O96", "side_Å": 12.92, "film's_density_g/cm³": 5.84}, "charge": "−1", "hydrogen_is": "H on metal", "atoms_within_4_Å_of_the_defect_or_described_below,_by_their_numbers_in_this_cell,_xyz_in_Å": "H 168: 0.00 0.00 0.00; Zn 61: 0.60 -0.51 -1.45; Ga 35: -1.36 -0.54 0.83; O 134: -1.87 1.30 0.67; O 137: -1.06 -2.31 0.34; O 166: 1.94 0.90 -1.48; O 167: -0.97 -0.33 2.67; O 126: 2.17 -1.71 -1.09; O 113: -0.68 -1.55 -2.51; O 99: 1.82 -1.64 1.86; Ga 38: -2.34 1.75 -1.01; O 151: 1.15 1.37 2.56; In 2: -1.23 1.84 2.60; In 6: 2.45 2.16 1.04; O 107: 1.07 3.26 -0.09; O 123: -3.00 0.14 -1.72; O 77: -1.16 2.40 -2.25; Ga 37: 3.40 -0.27 -1.08; O 132: -3.32 -1.03 0.97; In 1: 0.38 -3.20 1.66; Ga 24: 1.77 -0.33 3.15; In 3: -0.78 -3.40 -1.51; O 100: 3.74 0.68 0.48; In 9: 1.57 2.79 -2.18; Ga 41: -2.33 -0.95 -3.08", "about_this_form": ["This form came from a search for H on metal, which usually isn't the lowest at this charge: in r²SCAN a hydroxyl beside a metal–metal bond is often lower.", "The film doesn't go back once this defect is undone, so its changes include a lasting rearrangement."], "atoms": [{"line": "O 1s of atom 137", "is": "the most changed O within 4 Å", "neighbours_(and_how_many_O_each_metal_has)": "Ga at 1.86 Å (4 O), In at 2.15 Å (6 O), In at 2.16 Å (5 O)", "from_the_defect_Å": 2.57, "in_the_perfect_film": "Ga at 1.81 Å (4 O), Zn at 2.05 Å (4 O), In at 2.25 Å (6 O), In at 2.30 Å (5 O)", "moved_from_there_Å": 0.83, "initial-state_shift_in_r²SCAN_eV": -0.22, "of_which_the_change_from_the_perfect_film_eV": -0.75, "shift_with_the_hole_eV": {"r²SCAN": -0.4, "LAK": -0.39, "HSE06": -0.41}}, {"line": "Zn 2p of atom 61", "is": "the nearest metal to an H on metal", "neighbours": "O at 1.95, 1.96 and 2.01 Å; H at 1.64 Å; nearest metal Ga at 2.83 Å", "from_the_defect_Å": 1.64, "in_the_perfect_film": "O at 1.93, 1.99, 2.03 and 2.05 Å; nearest metal Ga at 2.82 Å", "moved_from_there_Å": 0.23, "initial-state_shift_in_r²SCAN_eV": 0.36, "of_which_the_change_from_the_perfect_film_eV": -0.15, "shift_with_the_hole_eV": {"r²SCAN": 0.16, "LAK": 0.13, "HSE06": 0.18}}], "other_atoms_within_4_Å": {"columns": "the atom (and its neighbours), its distance from the defect in Å, its initial-state shift in r²SCAN, and the change in that from the perfect film, in eV", "rows": ["Ga 35 (4 O and 1 H, was 4 O) 1.68 0.14 -0.34", "O 134 (InGa2) 2.38 -0.07 -0.63", "O 166 (InGaZn) 2.60 -0.49 -0.59", "O 167 (InGa2) 2.86 -0.08 -0.28", "O 126 (Ga2Zn) 2.97 -0.12 -0.14", "O 113 (InGaZn) 3.03 0.33 -0.06", "O 99 (In2Ga) 3.08 -0.45 0.04", "Ga 38 (4 O) 3.09 0.20 -0.14", "O 151 (In3Ga) 3.13 0.20 -0.09", "In 2 (6 O) 3.42 0.26 -0.05", "In 6 (5 O) 3.43 0.20 -0.07", "O 107 (In2Ga) 3.44 -0.03 -0.07", "O 123 (Ga2Zn) 3.47 0.28 -0.07", "O 77 (GaZn2, was InGaZn2) 3.49 0.37 -0.14", "Ga 37 (5 O, was 4 O) 3.57 -0.07 -0.24", "O 132 (InGa2Zn) 3.61 0.52 -0.48", "In 1 (6 O) 3.62 -0.21 0.00", "Ga 24 (4 O) 3.63 0.22 0.02", "In 3 (5 O) 3.80 0.16 -0.25", "O 100 (In2Ga) 3.83 -0.14 -0.07", "In 9 (5 O, was 6 O) 3.88 -0.21 -0.10", "Ga 41 (4 O) 3.98 0.07 -0.02"]}, "initial-state_shifts_in_r²SCAN_of_the_cell's_96_O": {"mean_change_from_the_perfect_film_of_the_13_within_4_Å_eV": -0.26, "greatest_eV": {"here": 0.83, "at_the_same_sites_in_the_perfect_film": 0.99}, "number_over_+0.8_eV": {"here": 1, "at_the_same_sites_in_the_perfect_film": 1}}, "rough_addition_to_the_shifts_beside_the_defect_if_it_were_alone,_with_no_background_or_free_carriers,_as_a_point_charge_in_the_film's_calculated_static_permittivity_eV": -0.2, "mean_seconds_for_one_hole_on_16_vCPUs,_with_the_last_two_starting_from_r²SCAN's_orbitals": {"the start in PBEsol": 342, "r²SCAN": 520, "LAK": 592, "HSE06": 2684}, "run_times": ["r²SCAN ground state, with core levels and field gradients, in VASP, 2 runs (168 to 169 atoms): 492 to 643 s each on 16 vCPUs (AMD EPYC, Intel Xeon).", "single points with a core hole in r²SCAN, then LAK, then HSE06, in VASP, 2 runs (169 atoms): 4,053 to 4,226 s each on 16 vCPUs (AMD EPYC).", "LAK ground state, with core levels and field gradients, in VASP (169 atoms): 932 s on 16 vCPUs (AMD EPYC).", "HSE06 ground state, with core levels and field gradients, in VASP (169 atoms): 3,994 s on 16 vCPUs (AMD EPYC)."]}